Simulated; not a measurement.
{"material": "Si₀.₇₁₈₇₅Ge₀.₂₈₁₂₅/Ge₀.₉₀₆₂₅Sn₀.₀₉₃₇₅ on Ge(001)", "family": "junctions of silicon, germanium and tin", "design": {"substrate": "Ge", "face": "001", "first": "Si0.71875Ge0.28125", "second": "Ge0.90625Sn0.09375"}, "junction": "Si₀.₇₁₈₇₅Ge₀.₂₈₁₂₅/Ge₀.₉₀₆₂₅Sn₀.₀₉₃₇₅ on Ge(001)", "substrate": "Ge", "face": "001", "method": "VASP. Each layer is strained to the substrate's lattice and relaxed in r²SCAN+rVV10. Its band edges are HSE06's, plus the shift that spin–orbit coupling gives the valence edge in r²SCAN. A superlattice of the two, relaxed in r²SCAN, lines them up. An alloy's conduction edge is the centre of its lowest unfolded valley. Its valence edge comes from the centre of its cell's three top levels, split again by the standard three-band formula, with its parents' calculated splitting under this strain and the cell's own strength of spin–orbit coupling.", "check_against_measurements": {"summary": "Against 19 measured junctions on (001), the barrier for holes missed by 0.10 eV on average, which passed narrowly. Most were measured by only one laboratory each, 17 have pure silicon as one side, and only three differ in tin, by up to 10%. The four barriers for electrons all join silicon to alloys with at most 35% germanium, so those in germanium-rich or tin alloys are unchecked, as are junctions of germanium with its tin alloys, the (110) face and the gaps.", "properties": {"barrier for holes": {"bar": "met", "least_change_taken_as_resolved": "0.2 eV"}, "barrier for electrons": {"bar": "missed, with only four measured junctions against the six needed, though those were 0.05 eV off on average", "least_change_taken_as_resolved": "0.2 eV"}}}, "limits": "The atoms are at rest and the interfaces abrupt. Each layer is taken as coherent and uniform, whether or not it could be grown so. This method's gaps are mostly too small, by up to about 0.3 eV in cubic III–V compounds, 0.5 in cubic II–VI ones and 0.9 in ZnO, so it can close a narrow gap that is really open. Against the centre of the top levels in cells of 256 atoms, in r²SCAN without spin–orbit coupling, an alloy's valence edge was mostly within 0.04 eV, but up to 0.12 too low in alloys of very unlike anions, whose highest, partly localised level lay up to 0.18 above it. The small cell also mixes the valleys, so the conduction edge can lie 0.3 eV above the cell's lowest level, and is then uncertain by about 0.1.", "definition": "A barrier is the step in energy that a carrier meets in passing from the first layer into the second, as the mean of the superlattice's two interfaces. For electrons it is the second layer's conduction edge less the first's, and for holes the first layer's valence edge less the second's.", "barriers_eV": {"HSE06": {"electrons": 0.491, "holes": -0.481}, "HSE06 with spin–orbit coupling": {"electrons": 0.491, "holes": -0.588}}, "alignment_as_calculated": "of type III (a broken gap), with electrons in the first layer and holes in the second, whose edges overlap by 0.03 eV (within the method's error of touching)", "first_layer": {"material": "Si0.71875Ge0.28125", "cell": "one special quasirandom structure of 32 atoms", "unstrained_a_by_Vegards_law_A": 5.493, "mean_strain_in_plane_percent": 2.86, "strain_along_growth_axis_percent": -2.38, "mean_tensile_stress_in_plane_GPa": 4.7, "mean_bond_lengths_A": {"Ge–Ge": 2.453, "Si–Ge": 2.424, "Si–Si": 2.384}, "band_gap_eV": {"HSE06": 0.563, "HSE06 with spin–orbit coupling": 0.556}, "HSE06_valleys_above_conduction_edge_eV": {"Δ": [0.48, 0.48, 0.0], "X": [0.58, 0.57, 0.17], "L": [0.79, 0.78, 0.77, 0.79], "Γ": [2.0]}, "splitting_of_top_two_valence_bands_from_its_parents_under_this_strain_eV": 0.333, "small_cells_own_highest_level_above_the_valence_edge_eV": -0.004, "structure_before_relaxing": {"cell_A": [[7.99, 0.0, 0.0], [0.0, 7.99, 0.0], [0.0, 0.0, 10.699]], "symbols": ["Si", "Si", "Si", "Si", "Ge", "Si", "Si", "Ge", "Si", "Si", "Si", "Si", "Si", "Ge", "Si", "Si", "Ge", "Si", "Si", "Si", "Ge", "Ge", "Ge", "Si", "Si", "Si", "Ge", "Si", "Si", "Si", "Ge", "Si"], "positions_A": [[0.0, 0.0, 0.669], [1.998, 0.0, 2.006], [1.998, 1.998, 3.343], [0.0, 1.998, 4.681], [0.0, 0.0, 6.018], [1.998, 0.0, 7.355], [1.998, 1.998, 8.693], [0.0, 1.998, 10.03], [0.0, 3.995, 0.669], [1.998, 3.995, 2.006], [1.998, 5.993, 3.343], [0.0, 5.993, 4.681], [0.0, 3.995, 6.018], [1.998, 3.995, 7.355], [1.998, 5.993, 8.693], [0.0, 5.993, 10.03], [3.995, 0.0, 0.669], [5.993, 0.0, 2.006], [5.993, 1.998, 3.343], [3.995, 1.998, 4.681], [3.995, 0.0, 6.018], [5.993, 0.0, 7.355], [5.993, 1.998, 8.693], [3.995, 1.998, 10.03], [3.995, 3.995, 0.669], [5.993, 3.995, 2.006], [5.993, 5.993, 3.343], [3.995, 5.993, 4.681], [3.995, 3.995, 6.018], [5.993, 3.995, 7.355], [5.993, 5.993, 8.693], [3.995, 5.993, 10.03]]}, "structure_after_relaxing": {"cell_A": [[7.99, 0.0, 0.0], [0.0, 7.99, 0.0], [0.0, 0.0, 10.724]], "symbols": ["Si", "Si", "Si", "Si", "Ge", "Si", "Si", "Ge", "Si", "Si", "Si", "Si", "Si", "Ge", "Si", "Si", "Ge", "Si", "Si", "Si", "Ge", "Ge", "Ge", "Si", "Si", "Si", "Ge", "Si", "Si", "Si", "Ge", "Si"], "positions_A": [[0.007, -0.022, 0.704], [1.975, -0.004, 2.05], [1.993, 2.013, 3.341], [0.004, 2.028, 4.661], [0.039, 0.004, 6.008], [2.003, 0.0, 7.416], [2.02, 1.984, 8.719], [0.031, 2.001, 10.086], [0.015, 4.016, 0.7], [1.999, 3.998, 2.016], [1.997, 5.977, 3.348], [0.029, 5.963, 4.683], [-0.013, 3.992, 6.007], [1.999, 3.995, 7.368], [1.995, 6.006, 8.742], [0.026, 5.989, 10.092], [3.987, 0.004, 0.681], [6.014, 0.021, 2.016], [5.997, 2.006, 3.338], [3.991, 2.024, 4.654], [3.957, 0.0, 6.0], [5.989, -0.005, 7.367], [5.97, 2.035, 8.717], [3.965, 2.026, 10.063], [3.979, 3.992, 0.679], [5.99, 3.974, 1.983], [5.993, 5.985, 3.347], [3.966, 5.967, 4.676], [4.009, 3.996, 6.0], [5.993, 3.999, 7.319], [5.996, 5.954, 8.74], [3.969, 5.964, 10.07]]}}, "second_layer": {"material": "Ge0.90625Sn0.09375", "cell": "one special quasirandom structure of 32 atoms", "unstrained_a_by_Vegards_law_A": 5.733, "mean_strain_in_plane_percent": -1.45, "strain_along_growth_axis_percent": 1.27, "mean_tensile_stress_in_plane_GPa": -2.1, "mean_bond_lengths_A": {"Ge–Ge": 2.448, "Ge–Sn": 2.568, "Sn–Sn": 2.7}, "band_gap_eV": {"HSE06": 0.573, "HSE06 with spin–orbit coupling": 0.459}, "HSE06_valleys_above_conduction_edge_eV": {"L": [0.03, 0.0, 0.01, 0.01], "Γ": [0.01], "Δ": [0.21, 0.21, 0.43], "X": [0.38, 0.34, 0.55]}, "splitting_of_top_two_valence_bands_from_its_parents_under_this_strain_eV": 0.112, "small_cells_own_highest_level_above_the_valence_edge_eV": 0.022, "structure_before_relaxing": {"cell_A": [[7.99, 0.0, 0.0], [0.0, 7.99, 0.0], [0.0, 0.0, 11.624]], "symbols": ["Ge", "Ge", "Ge", "Ge", "Ge", "Ge", "Ge", "Ge", "Ge", "Ge", "Ge", "Ge", "Ge", "Ge", "Ge", "Ge", "Ge", "Ge", "Ge", "Ge", "Ge", "Ge", "Sn", "Ge", "Ge", "Ge", "Ge", "Ge", "Ge", "Sn", "Ge", "Sn"], "positions_A": [[0.0, 0.0, 0.727], [1.998, 0.0, 2.18], [1.998, 1.998, 3.633], [0.0, 1.998, 5.086], [0.0, 0.0, 6.539], [1.998, 0.0, 7.992], [1.998, 1.998, 9.445], [0.0, 1.998, 10.898], [0.0, 3.995, 0.727], [1.998, 3.995, 2.18], [1.998, 5.993, 3.633], [0.0, 5.993, 5.086], [0.0, 3.995, 6.539], [1.998, 3.995, 7.992], [1.998, 5.993, 9.445], [0.0, 5.993, 10.898], [3.995, 0.0, 0.727], [5.993, 0.0, 2.18], [5.993, 1.998, 3.633], [3.995, 1.998, 5.086], [3.995, 0.0, 6.539], [5.993, 0.0, 7.992], [5.993, 1.998, 9.445], [3.995, 1.998, 10.898], [3.995, 3.995, 0.727], [5.993, 3.995, 2.18], [5.993, 5.993, 3.633], [3.995, 5.993, 5.086], [3.995, 3.995, 6.539], [5.993, 3.995, 7.992], [5.993, 5.993, 9.445], [3.995, 5.993, 10.898]]}, "structure_after_relaxing": {"cell_A": [[7.99, 0.0, 0.0], [0.0, 7.99, 0.0], [0.0, 0.0, 11.611]], "symbols": ["Ge", "Ge", "Ge", "Ge", "Ge", "Ge", "Ge", "Ge", "Ge", "Ge", "Ge", "Ge", "Ge", "Ge", "Ge", "Ge", "Ge", "Ge", "Ge", "Ge", "Ge", "Ge", "Sn", "Ge", "Ge", "Ge", "Ge", "Ge", "Ge", "Sn", "Ge", "Sn"], "positions_A": [[0.034, -0.014, 0.767], [1.982, -0.003, 2.222], [1.981, 1.98, 3.624], [0.018, 1.978, 5.052], [0.019, 0.001, 6.487], [1.981, 0.016, 7.964], [1.992, 1.996, 9.448], [0.098, 1.989, 10.991], [0.018, 4.016, 0.749], [1.982, 3.998, 2.224], [1.996, 6.009, 3.609], [0.031, 6.006, 5.037], [0.1, 3.988, 6.407], [1.977, 3.974, 7.952], [1.918, 5.988, 9.347], [0.026, 6.012, 10.893], [3.966, 0.062, 0.85], [6.01, 0.014, 2.203], [6.01, 1.996, 3.65], [3.977, 1.978, 5.053], [3.978, -0.017, 6.511], [6.011, -0.051, 7.885], [5.983, 1.92, 9.528], [3.885, 1.984, 11.004], [3.98, 3.933, 0.831], [6.01, 3.98, 2.203], [5.993, 5.992, 3.631], [3.962, 6.007, 5.036], [3.887, 4.004, 6.428], [6.003, 4.058, 7.879], [6.089, 6.085, 9.421], [3.986, 6.006, 10.897]]}}, "superlattice_before_relaxing": {"cell_A": [[7.99, 0.0, 0.0], [0.0, 7.99, 0.0], [0.0, 0.0, 33.504]], "symbols": ["Si", "Si", "Si", "Si", "Ge", "Si", "Si", "Ge", "Si", "Si", "Si", "Si", "Si", "Ge", "Si", "Si", "Ge", "Si", "Si", "Si", "Ge", "Ge", "Ge", "Si", "Si", "Si", "Ge", "Si", "Si", "Si", "Ge", "Si", "Si", "Si", "Si", "Si", "Si", "Si", "Si", "Si", "Ge", "Si", "Si", "Si", "Si", "Si", "Ge", "Si", "Ge", "Ge", "Ge", "Ge", "Ge", "Ge", "Ge", "Ge", "Ge", "Ge", "Ge", "Ge", "Ge", "Ge", "Ge", "Ge", "Ge", "Ge", "Ge", "Ge", "Ge", "Ge", "Sn", "Ge", "Ge", "Ge", "Ge", "Ge", "Ge", "Sn", "Ge", "Sn", "Ge", "Ge", "Ge", "Ge", "Ge", "Ge", "Ge", "Ge", "Ge", "Ge", "Ge", "Ge", "Ge", "Ge", "Ge", "Ge"], "positions_A": [[0.007, 7.969, 0.704], [1.975, 7.987, 2.05], [1.993, 2.013, 3.341], [0.004, 2.028, 4.661], [0.039, 0.004, 6.008], [2.003, 0.0, 7.416], [2.02, 1.984, 8.719], [0.031, 2.001, 10.086], [0.015, 4.016, 0.7], [1.999, 3.998, 2.016], [1.997, 5.977, 3.348], [0.029, 5.963, 4.683], [7.977, 3.992, 6.007], [1.999, 3.995, 7.368], [1.995, 6.006, 8.742], [0.026, 5.989, 10.092], [3.987, 0.004, 0.681], [6.014, 0.021, 2.016], [5.997, 2.006, 3.338], [3.991, 2.024, 4.654], [3.957, 0.0, 6.0], [5.989, 7.986, 7.367], [5.97, 2.035, 8.717], [3.965, 2.026, 10.063], [3.979, 3.992, 0.679], [5.99, 3.974, 1.983], [5.993, 5.985, 3.347], [3.966, 5.967, 4.676], [4.009, 3.996, 6.0], [5.993, 3.999, 7.319], [5.996, 5.954, 8.74], [3.969, 5.964, 10.07], [0.007, 7.969, 11.428], [1.975, 7.987, 12.774], [1.993, 2.013, 14.066], [0.004, 2.028, 15.386], [0.015, 4.016, 11.425], [1.999, 3.998, 12.74], [1.997, 5.977, 14.073], [0.029, 5.963, 15.408], [3.987, 0.004, 11.406], [6.014, 0.021, 12.741], [5.997, 2.006, 14.063], [3.991, 2.024, 15.379], [3.979, 3.992, 11.403], [5.99, 3.974, 12.707], [5.993, 5.985, 14.071], [3.966, 5.967, 15.4], [0.034, 7.976, 16.854], [1.982, 7.987, 18.308], [1.981, 1.98, 19.711], [0.018, 1.978, 21.139], [0.019, 0.001, 22.574], [1.981, 0.016, 24.051], [1.992, 1.996, 25.535], [0.098, 1.989, 27.077], [0.018, 4.016, 16.835], [1.982, 3.998, 18.311], [1.996, 6.009, 19.695], [0.031, 6.006, 21.124], [0.1, 3.988, 22.493], [1.977, 3.974, 24.038], [1.918, 5.988, 25.433], [0.026, 6.012, 26.979], [3.966, 0.062, 16.937], [6.01, 0.014, 18.29], [6.01, 1.996, 19.737], [3.977, 1.978, 21.139], [3.978, 7.974, 22.597], [6.011, 7.939, 23.972], [5.983, 1.92, 25.615], [3.885, 1.984, 27.091], [3.98, 3.933, 16.917], [6.01, 3.98, 18.29], [5.993, 5.992, 19.718], [3.962, 6.007, 21.123], [3.887, 4.004, 22.515], [6.003, 4.058, 23.966], [6.089, 6.085, 25.508], [3.986, 6.006, 26.983], [0.034, 7.976, 28.465], [1.982, 7.987, 29.919], [1.981, 1.98, 31.322], [0.018, 1.978, 32.75], [0.018, 4.016, 28.447], [1.982, 3.998, 29.922], [1.996, 6.009, 31.307], [0.031, 6.006, 32.735], [3.966, 0.062, 28.548], [6.01, 0.014, 29.901], [6.01, 1.996, 31.348], [3.977, 1.978, 32.751], [3.98, 3.933, 28.529], [6.01, 3.98, 29.901], [5.993, 5.992, 31.329], [3.962, 6.007, 32.734]]}, "superlattice_after_relaxing": {"cell_A": [[7.99, 0.0, 0.0], [0.0, 7.99, 0.0], [0.0, 0.0, 33.504]], "symbols": ["Si", "Si", "Si", "Si", "Ge", "Si", "Si", "Ge", "Si", "Si", "Si", "Si", "Si", "Ge", "Si", "Si", "Ge", "Si", "Si", "Si", "Ge", "Ge", "Ge", "Si", "Si", "Si", "Ge", "Si", "Si", "Si", "Ge", "Si", "Si", "Si", "Si", "Si", "Si", "Si", "Si", "Si", "Ge", "Si", "Si", "Si", "Si", "Si", "Ge", "Si", "Ge", "Ge", "Ge", "Ge", "Ge", "Ge", "Ge", "Ge", "Ge", "Ge", "Ge", "Ge", "Ge", "Ge", "Ge", "Ge", "Ge", "Ge", "Ge", "Ge", "Ge", "Ge", "Sn", "Ge", "Ge", "Ge", "Ge", "Ge", "Ge", "Sn", "Ge", "Sn", "Ge", "Ge", "Ge", "Ge", "Ge", "Ge", "Ge", "Ge", "Ge", "Ge", "Ge", "Ge", "Ge", "Ge", "Ge", "Ge"], "positions_A": [[-0.001, 7.993, 0.679], [1.975, 7.991, 2.019], [1.995, 2.017, 3.32], [0.01, 2.029, 4.657], [0.043, 0.004, 6.01], [2.004, -0.001, 7.429], [2.021, 1.985, 8.737], [0.033, 2.004, 10.112], [-0.008, 3.995, 0.672], [2.0, 3.996, 1.971], [1.996, 5.975, 3.32], [0.033, 5.963, 4.674], [7.98, 3.993, 6.007], [1.999, 3.996, 7.378], [1.996, 6.006, 8.761], [0.029, 5.986, 10.119], [3.997, 0.011, 0.661], [6.016, 0.029, 2.006], [5.997, 2.004, 3.341], [3.987, 2.024, 4.651], [3.953, -0.002, 6.002], [5.989, 7.985, 7.376], [5.969, 2.038, 8.733], [3.963, 2.029, 10.09], [4.004, 3.988, 0.654], [5.991, 3.968, 1.983], [5.996, 5.988, 3.336], [3.963, 5.967, 4.663], [4.007, 3.998, 5.998], [5.993, 4.001, 7.325], [5.996, 5.952, 8.759], [3.968, 5.962, 10.097], [0.008, 7.967, 11.457], [1.975, 7.985, 12.81], [1.992, 1.998, 14.124], [-0.01, 2.005, 15.437], [0.02, 4.018, 11.464], [2.0, 3.998, 12.803], [1.997, 5.99, 14.136], [0.018, 5.983, 15.467], [3.988, 0.003, 11.436], [6.016, 0.018, 12.774], [5.999, 2.006, 14.094], [4.006, 1.999, 15.423], [3.974, 3.993, 11.442], [5.991, 3.975, 12.741], [5.994, 5.982, 14.111], [3.978, 5.989, 15.459], [-0.014, 7.997, 16.805], [2.002, 8.003, 18.196], [2.011, 1.968, 19.654], [0.021, 1.973, 21.072], [0.022, 0.007, 22.539], [1.979, 0.017, 24.032], [1.991, 1.994, 25.526], [0.103, 1.981, 27.079], [-0.001, 3.986, 16.833], [2.005, 3.98, 18.25], [1.999, 6.019, 19.614], [0.045, 6.009, 21.082], [0.103, 3.981, 22.451], [1.973, 3.97, 24.018], [1.917, 5.988, 25.418], [0.03, 6.018, 26.974], [4.01, 0.006, 16.799], [5.989, -0.005, 18.26], [5.982, 1.993, 19.69], [3.976, 1.974, 21.122], [3.975, 7.97, 22.577], [6.013, 7.941, 23.952], [5.979, 1.917, 25.614], [3.874, 1.979, 27.102], [3.998, 3.987, 16.815], [5.987, 3.995, 18.264], [5.99, 5.991, 19.703], [3.948, 6.01, 21.088], [3.883, 4.008, 22.491], [6.007, 4.056, 23.946], [6.09, 6.088, 25.498], [3.982, 6.009, 26.984], [0.048, 7.972, 28.486], [1.975, 7.979, 29.995], [1.965, 2.015, 31.365], [0.0, 2.001, 32.819], [0.021, 4.019, 28.438], [1.969, 4.011, 29.938], [1.988, 5.979, 31.395], [-0.018, 5.992, 32.806], [3.948, 0.057, 28.577], [6.013, 0.018, 29.906], [6.026, 2.001, 31.352], [3.996, 2.03, 32.746], [3.974, 3.935, 28.54], [6.02, 3.979, 29.897], [6.001, 5.991, 31.322], [4.013, 5.965, 32.773]]}, "run_times": ["r²SCAN+rVV10 relaxation of a strained layer in VASP, 2 runs (32 atoms): 801 to 2,381 s each on 16 vCPUs (AMD EPYC, Intel Xeon).", "r²SCAN and HSE06 levels of a strained layer in VASP, 2 runs (32 atoms): 1,261 to 4,188 s each on 16 vCPUs (AMD EPYC).", "r²SCAN levels of a strained layer, without and with spin–orbit coupling, in VASP, 2 runs (32 atoms): 488 to 790 s each on 16 vCPUs (AMD EPYC).", "r²SCAN relaxation of the superlattice in VASP (96 atoms): 3,597 s on 60 vCPUs (AMD EPYC)."]}